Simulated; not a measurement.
{"formula": "Sn", "space_group": "Fd-3m", "property": "the optical frequencies, with the atoms that move in each", "method": {"name": "lattice dynamics at Γ, starting from the crystal as relaxed in rVV10", "program": "VASP 6.6.1", "run_in": "rVV10", "as_run": ["VASP calculated the vibrations at Γ from displacements in rVV10, for the relaxed crystal."], "in_general": "The harmonic frequencies at the zone centre of the primitive cell are calculated in the ground state's own method and magnetic order, for a metal or an insulator. They leave out the longitudinal shift, anharmonicity and the rest of the zone, so they can't show that a crystal is stable. Against 15 or more crystals' measurements, r²SCAN's and HSE06's highest frequency was typically 2 or 3% off, more if soft. Our DFT code gives the force constants, or VASP the forces on displaced atoms, from which our own scripts take them. The scripts impose the crystal's symmetry and the acoustic sum rule, and find the modes."}, "notes": ["VASP calculated the vibrations at Γ from displacements in rVV10, for the relaxed crystal."], "structure": {"origin_choice": 2, "cell": {"a": 6.686}, "sites": [["Sn", "8a", 0.125, 0.125, 0.125]], "relaxed_in": "rVV10", "starting_structure": "a measured one from the Crystallography Open Database"}, "values": {"lowest_optical_vibration_at_Γ_in_cm⁻¹": 170, "highest_vibration_at_Γ_without_the_longitudinal_shift_in_cm⁻¹": 170}, "notes_on_the_results": {"notes": ["Optical vibrations at Γ in cm⁻¹: 170 (×3).", "The root mean square of all the frequencies at Γ, with the three acoustic ones as zero, is 120 cm⁻¹."]}, "run_times": {"this_calculation": ["VASP, rVV10 forces in one displaced cell for Γ phonons (2 atoms, 14×14×14 k-mesh): 2.6 min on 16 vCPUs (AMD EPYC)."]}}